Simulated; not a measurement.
{"formula": "V", "space_group": "Im-3m", "property": "a first look at the mean thermal expansion and, from orthorhombic up, each axis's", "method": {"name": "quasi-harmonic phonons in a learned potential, starting from the crystal as relaxed in r²SCAN", "program": "the learned potential PET-MAD", "settings": {"potential": "PET-MAD"}, "run_in": "PET-MAD", "by_quantity": ["bulk modulus: PET-MAD, Reuss's bound at 300 K, on a structure that the potential relaxed and DFT didn't", "Grüneisen parameter, linear thermal expansion: PET-MAD, quasi-harmonic to first order, on a structure that the potential relaxed and DFT didn't, at 300 K", "heat capacity: PET-MAD, quasi-harmonic to first order, at constant pressure, on a structure that the potential relaxed and DFT didn't, at 300 K", "mean linear thermal expansion: PET-MAD, quasi-harmonic to first order, on a structure that the potential relaxed and DFT didn't"], "in_general": "The potential, not DFT, relaxes the crystal, whose phonons are calculated with it pulled and pushed. Grüneisen's relation gives the expansion, at the volume of 0 K. A potential's phonons can change erratically with strain. Which axis expands most is often wrong. The potential gives the forces and stresses. Our own scripts relax the crystal and take its compliance and force constants by finite differences, phonopy interpolates those, and the scripts sum over the modes.", "caveats": ["This first-order formula was chosen here over the full quasi-harmonic one because it matched measured expansions better, and this crystal may have been among those compared."]}, "values": {"mean_linear_thermal_expansion_at_300_K_by_a_learned_potential_in_10⁻⁶/K": 7.8, "mean_linear_thermal_expansion_from_300_to_1000_K_by_a_learned_potential_in_10⁻⁶/K": 8.2, "mean_Grüneisen_parameter_at_300_K_by_a_learned_potential": 1.03, "thermal_pressure_coefficient_at_300_K_by_a_learned_potential_in_MPa/K": 2.95, "Reuss_bulk_modulus_at_300_K_by_a_learned_potential_in_GPa": "126.0 (and 125.4 at 0 K without vibrations)", "heat_capacity_at_constant_pressure_at_300_K_by_a_learned_potential_in_J/(K·mol_of_atoms)": 23.5, "thermal_expansion_along_a_at_300_K_by_a_learned_potential_in_10⁻⁶/K": 7.8, "thermal_expansion_along_b_at_300_K_by_a_learned_potential_in_10⁻⁶/K": 7.8, "thermal_expansion_along_c_at_300_K_by_a_learned_potential_in_10⁻⁶/K": 7.8}, "structure": {"cell": {"a": 2.982}, "sites": [["V", "2a", 0, 0, 0]], "relaxed_in": "r²SCAN", "starting_structure": "a measured one from the Crystallography Open Database"}, "notes_on_the_results": {"notes": ["Thermal expansion, quasi-harmonic to first order, in the learned potential PET-MAD, which learned r²SCAN. The potential itself relaxed the crystal, to 13.46 Å³ per atom, and every value here is for that structure, which DFT didn't relax. The phonons are on a dense mesh, with the crystal pulled and pushed a little. It leaves out electrons, spins, defects, melting and other changes of phase, and any anharmonicity beyond the modes' shift with strain.", "At 300 K the mean linear coefficient is 7.8 × 10⁻⁶/K. The mean coefficient is 4.6 at 100 K, 7.1 at 200 K, 8.1 at 400 K, 8.2 at 500 K, 8.3 at 700 K, 8.4 at 1000 K and 8.4 at 1300 K, and averages 8.2 from 300 to 1000 K. The modes and the stiffness are kept as at 0 K, so a real crystal's coefficient usually rises further when hot.", "At 300 K the coefficient is the mean Grüneisen parameter, 1.03, times the heat capacity, 2.87 J/(K cm³), over three times the bulk modulus, 125.6 GPa by Reuss's bound, all at the volume that zero-point motion gives at 0 K. The first two multiply to the thermal pressure coefficient, by which the pressure rises at fixed volume: 2.95 MPa/K.", "The lowest third of the modes, at 132 cm⁻¹ on average, have a Grüneisen parameter of 0.65, and add 1.7 × 10⁻⁶/K to the mean coefficient. For the middle third (190 cm⁻¹) those are 1.06 and 2.7, and for the highest (222 cm⁻¹) 1.40 and 3.5.", "Zero-point motion changes the static crystal's volume by +0.35%, and warming to 300 K by a further +0.46%. That takes the bulk modulus from the static crystal's 125.4 GPa to 126.0. The heat capacity at 300 K is 23.4 J/(K·mol of atoms) at constant volume, and 23.5 at constant pressure."]}, "run_times": {"this_calculation": ["The learned potential PET-MAD, relaxation (1 atom): 13 s on 4 vCPUs (AMD EPYC).", "The learned potential PET-MAD, relaxation, and quasi-harmonic phonons in supercells (1-atom unit cell): 32 s on 4 vCPUs (AMD EPYC).", "Together these used 3.0 vCPU-minutes."]}}